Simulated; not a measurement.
{"film": "amorphous Ga–Zn oxide (Ga:Zn = 1:2)", "atoms_in_a_cell": {"Ga": 24, "Zn": 48, "O": 84}, "method": "Plane-wave PAW calculations in our DFT code, on periodic amorphous cells of about 72 metal atoms, which a learned potential quenched and r²SCAN relaxed. The other methods are single points there, and the nuclei are at rest. DD-PBE0 has 1/ε∞ of exact exchange, and HISS is a double range-separated hybrid. DD-RSH-CAM has Thomas and Fermi's range here, counting the d shells, which isn't fitted to ε(q) as the published method's is. In the gaps that share is 0.302 and that range 1.29 Å⁻¹, while for ε∞ DD-PBE0's share is 1.11 over r²SCAN's ε∞ of the cell. The structures are from the one k-point (¼, ¼, ¼), and the levels and masses from a 2×2×2 mesh that includes Γ. Permittivities are by perturbation theory, with the field on a shifted 2×2×2 mesh. The middle of the smooth cutoff is at 540 eV, or 510 in the hybrids and 570 in TASK, and the ageing's trials were at 330.", "film's_making": "The film is modelled by 7 cubic, periodic and stoichiometric cells of 156 atoms, with no surface and no hydrogen of their own. A learned potential cooled each from a melt, at 30 K/ps from 1,900 to 700 K, at no pressure. Most compositions were cooled more slowly, but those like this one then tend to crystallise. 1 more of this film's cells was dropped for beginning to crystallise. r²SCAN relaxed the cells to zero pressure, though a cube keeps a shear stress of about 1 GPa, and aged them: it put a vacancy (neutral, and +2) or a proton at each O, or a hydride beside each metal atom, relaxed, undid that and relaxed again, and kept any form that was over 0.04 eV lower with no O–O or metal–metal bond. A wider search can still find lower ones. A sputtered or ALD film isn't made so, and its structure may differ.", "definitions": "The gap is from the highest filled level to the lowest empty one. The former is a localised tail state, so it isn't a Tauc gap. An edge's zero is the electrostatic potential within 0.5 Å of the O nuclei, less the free atom's, as a mean. It depends on the PAW datasets, so only changes between films in one method mean anything. Those aren't band offsets, since the zero moves with O's neighbours, as a core level does. The mass is the mean of three at the conduction band's minimum, with no carriers. The ions' part is harmonic and at fixed strain, and one soft mode can raise it greatly, so a film's is its cells' median. A metal atom is bonded to each O within 2.65 Å for In, 2.4 for Ga and 2.5 for Zn. The number of atoms that a state is spread over is the inverse of the sum of their shares' squares. Bragg strength is the mean of the three largest |⟨exp(ik·r)⟩|², and crystal-like atoms are counted by Steinhardt's q₆, each for the more ordered of the cations and the anions. A cell that passed 0.35 or 25% was dropped.", "known_errors": "In one cell of InGaZnO₄, Γ alone gave gaps within 0.05 eV (1.1%) of this mesh's in r²SCAN, TASK, HSE06, PBE0, DD-RSH-CAM and G₀W₀, and finer meshes raised r²SCAN's ε∞ by 0.4%. G₀W₀'s gap there, at Γ, was 21% wider from HSE06 than from r²SCAN. Before any ageing, eight cells of InGaZnO₄ that were three times as large had mean gaps at Γ 11 ± 4% narrower in r²SCAN and 7 ± 2% in HSE06 than eight of this size (with standard errors). So the gap isn't converged in size, probably since a larger cell holds a deeper tail state. In r²SCAN those cells were 1.3 ± 0.8% denser, and their mean bonds 0.1 to 0.2% longer. For ten cells drawn at random across the films, r²SCAN in VASP (at 600 eV, with its own PAW datasets) gave gaps at Γ 1.2 to 2.7% narrower than our DFT code's, and pressures of 0.8 to 1.1 GPa, which our DFT code's stiffnesses turn into 0.8 to 1.2% more volume. With harder datasets, at 750 eV and Γ alone, one of them had −0.6 GPa.", "lab_check": "Against measured films, r²SCAN's densities of InGaZnO₄, In₂O₃ and Ga₂O₃ were 2.3% off and the peaks of six bond lengths 0.9% (root mean squares), within our bars of 5 and 2%. Ten measured gaps, of eight compositions from In:Ga:Zn 1:0:1 to Ga₂O₃, were compared with the nearest of ours. On average HSE06's were 21% too narrow, which misses our bar of 15%, r²SCAN's 56%, TASK's 25% and those of G₀W₀ on r²SCAN 6%, while HISS's were 8% too wide, DD-PBE0's 9% and DD-RSH-CAM's 34%. A measured gap is an extrapolated onset, which leaves out the tail states that set these. HSE06's changes with composition were off by 18% of the measured changes (0.14 eV), within our bar of 50%. With no bar set, for InGaZnO₄ and Ga₂O₃ the root of DD-PBE0's ε∞ was 3 to 5% under the refractive index at 620 to 980 nm, and that ε∞ with the ions' part was 1 and 10% over the static permittivity. The masses and edges weren't checked.", "cell": 3, "structure_in_r²SCAN": {"cube's_side_Å": 12.6149, "positions_Å": ["Ga 4.893 2.243 3.290", "Ga 2.718 5.842 7.289", "Ga 7.239 7.275 4.835", "Ga 1.791 4.021 11.994", "Ga 9.499 0.638 9.116", "Ga 5.605 1.341 9.463", "Ga 7.101 3.742 10.396", "Ga 12.159 11.847 9.393", "Ga 4.427 9.393 8.930", "Ga 9.527 4.361 12.083", "Ga 1.585 2.852 2.553", "Ga 11.881 10.561 6.759", "Ga 3.058 0.214 1.652", "Ga 9.413 8.821 2.756", "Ga 0.047 8.264 2.760", "Ga 1.239 7.215 0.168", "Ga 9.694 1.069 12.430", "Ga 11.353 6.153 4.498", "Ga 8.136 11.512 1.520", "Ga 4.749 3.874 5.913", "Ga 9.695 9.855 8.984", "Ga 0.802 3.909 5.306", "Ga 2.261 1.474 6.657", "Ga 10.189 3.181 5.344", "Zn 11.725 7.303 8.010", "Zn 5.629 9.932 6.041", "Zn 1.548 10.721 3.904", "Zn 7.115 8.900 8.957", "Zn 2.129 6.014 3.214", "Zn 6.249 1.240 0.221", "Zn 6.950 12.184 4.247", "Zn 9.431 0.207 5.839", "Zn 1.115 3.931 8.752", "Zn 5.878 6.790 10.531", "Zn 9.282 7.068 7.080", "Zn 2.176 10.326 10.241", "Zn 3.881 11.973 4.739", "Zn 3.873 8.735 12.058", "Zn 10.550 6.804 1.006", "Zn 12.051 1.406 7.496", "Zn 2.392 10.552 6.812", "Zn 8.760 5.119 2.799", "Zn 8.597 8.921 12.026", "Zn 0.650 7.951 5.713", "Zn 5.857 6.716 7.269", "Zn 0.903 12.454 11.731", "Zn 7.591 11.721 10.966", "Zn 6.609 4.049 0.907", "Zn 3.765 8.034 5.267", "Zn 10.080 4.243 8.602", "Zn 12.019 5.774 10.577", "Zn 4.074 5.794 0.265", "Zn 8.713 9.834 5.854", "Zn 2.336 1.493 9.844", "Zn 5.351 1.275 6.360", "Zn 2.233 6.873 10.277", "Zn 4.312 11.946 11.356", "Zn 11.975 2.377 0.855", "Zn 7.827 2.430 7.421", "Zn 7.686 4.466 5.435", "Zn 5.009 10.873 1.769", "Zn 11.846 2.518 10.349", "Zn 10.848 10.915 3.822", "Zn 8.087 1.933 2.906", "Zn 7.060 11.672 7.832", "Zn 5.208 5.621 3.210", "Zn 12.455 12.566 1.935", "Zn 4.116 4.212 10.087", "Zn 12.103 8.889 10.305", "Zn 12.367 1.021 4.479", "Zn 9.273 6.823 10.310", "Zn 3.317 8.294 2.329", "O 4.451 5.474 6.705", "O 3.798 6.925 3.694", "O 11.613 4.355 5.017", "O 1.690 4.248 3.729", "O 8.695 8.877 7.601", "O 12.328 0.650 10.509", "O 2.682 9.661 8.467", "O 1.626 9.117 2.890", "O 4.084 2.310 9.641", "O 5.977 0.241 10.946", "O 4.695 3.896 4.075", "O 7.190 11.064 5.824", "O 10.116 8.828 10.528", "O 12.610 1.907 2.749", "O 2.652 5.365 9.085", "O 5.550 5.501 1.374", "O 8.496 0.544 7.533", "O 5.749 10.146 7.956", "O 8.462 8.536 4.357", "O 6.302 2.325 2.115", "O 11.878 4.279 9.392", "O 0.714 9.906 5.764", "O 0.980 3.425 0.904", "O 2.510 6.637 1.362", "O 4.244 10.063 10.679", "O 11.160 8.992 3.446", "O 1.859 8.456 11.554", "O 11.235 0.534 0.630", "O 10.492 5.957 11.857", "O 10.377 11.608 9.034", "O 3.780 2.460 6.495", "O 7.125 2.376 9.189", "O 1.042 5.721 11.684", "O 8.807 4.473 10.373", "O 4.587 12.558 0.644", "O 8.592 4.427 1.029", "O 3.175 11.573 3.002", "O 10.646 2.019 8.736", "O 7.653 6.272 6.417", "O 0.427 6.854 4.005", "O 8.932 0.594 10.857", "O 5.254 0.775 4.469", "O 7.137 5.739 3.839", "O 1.267 1.939 8.139", "O 4.406 9.243 1.165", "O 3.571 4.167 11.977", "O 1.047 2.096 5.399", "O 8.536 0.636 4.214", "O 10.569 2.803 12.111", "O 7.590 7.766 10.652", "O 1.352 4.679 6.840", "O 2.558 12.336 10.627", "O 11.248 7.129 6.089", "O 11.417 9.346 8.086", "O 2.674 12.387 6.191", "O 4.124 6.978 11.318", "O 1.246 2.962 10.621", "O 2.341 7.413 6.452", "O 3.194 1.895 2.492", "O 9.210 3.745 6.830", "O 10.961 1.539 5.750", "O 7.962 10.662 9.387", "O 0.223 7.266 9.559", "O 6.451 3.131 6.176", "O 12.531 11.851 3.709", "O 5.376 7.743 8.816", "O 10.289 6.278 3.023", "O 6.613 11.407 2.542", "O 3.788 10.033 5.388", "O 0.278 10.611 10.536", "O 5.748 7.998 5.631", "O 5.886 4.984 9.868", "O 9.394 10.703 2.573", "O 12.611 12.065 7.591", "O 5.610 0.343 7.931", "O 8.304 0.751 1.052", "O 6.738 2.928 11.992", "O 10.347 11.003 5.747", "O 10.090 6.295 8.629", "O 8.913 3.499 4.022", "O 7.935 10.664 12.523", "O 1.446 12.565 0.889", "O 9.116 8.084 1.124", "O 12.328 7.614 1.083"], "greatest_shear_stress_from_being_held_cubic_GPa": 0.9}, "network_in_r²SCAN": {"percent_of_atoms_by_their_number_of_bonds": {"Ga": {"4": 96, "5": 4}, "Zn": {"4": 79, "5": 21}, "O": {"3": 44, "4": 56}}, "bonds'_quartiles_Å": {"Ga–O": [1.827, 1.851, 1.879], "Zn–O": [1.94, 1.991, 2.069]}, "percent_of_linked_polyhedra_that_share": {"a corner": 88, "an edge": 12, "a face": 0}, "radius_of_a_cell's_widest_void_to_the_nuclei_Å": 2.9, "Bragg_strength": 0.28, "percent_of_crystal-like_atoms": 4, "mean_Bader_charges_e": {"Ga": 1.93, "Zn": 1.31, "O": -1.3}}, "edge_states_in_HSE06": {"highest_filled": {"atoms_that_it_is_spread_over": 10, "percent_on": {"Ga": 1, "Zn": 19, "O": 79}}, "lowest_empty": {"atoms_that_it_is_spread_over": 142, "percent_on": {"Ga": 16, "Zn": 37, "O": 48}}}, "warnings_on_these_values": ["permittivities: soft_polar_mode"], "values": {"gap, in eV": {"r²SCAN": 1.33, "TASK": 2.37, "HSE06": 2.56, "HISS": 3.45, "DD-PBE0": 3.78, "DD-RSH-CAM": 4.62, "G₀W₀ on r²SCAN": 3.22}, "valence edge against a reference at the O atoms, in eV": {"r²SCAN": -9.77, "TASK": -10.23, "HSE06": -10.66, "HISS": -11.66, "DD-PBE0": -11.46, "DD-RSH-CAM": -12.32}, "conduction edge against a reference at the O atoms, in eV": {"r²SCAN": -8.43, "TASK": -7.86, "HSE06": -8.1, "HISS": -8.21, "DD-PBE0": -7.68, "DD-RSH-CAM": -7.7}, "electron's effective mass, in m₀": {"r²SCAN": 0.264, "TASK": 0.328, "HSE06": 0.296}, "optical permittivity ε∞": {"r²SCAN": 3.74, "DD-PBE0": 3.28}, "ions' part of the static permittivity": {"r²SCAN": 6.9}, "density, in g/cm³": {"r²SCAN": 5.09}, "mean Ga–O bond, in Å": {"r²SCAN": 1.856}, "mean Zn–O bond, in Å": {"r²SCAN": 2.013}, "mean number of bonds of Ga": {"r²SCAN": 4.04}, "mean number of bonds of Zn": {"r²SCAN": 4.21}, "mean number of bonds of O": {"r²SCAN": 3.56}}, "ageing_in_r²SCAN": {"trials": 502, "of_which_lowered_the_cell": 3, "lower_forms_taken": 3, "each_cell's_fall_in_energy_eV": [0.4], "like_trials_afterwards_at_random_sites": 24, "falls_of_over_0.04_eV_in_those": []}, "note_on_the_runs": "A run of the ageing, or of its test, holds dozens to hundreds of relaxations, of which only the longest gives the steps and atoms below. A figure in a warning there is one run's.", "run_times": ["anneals by molecular dynamics, and relaxations with a learned potential, and not DFT, 5 runs (156 atoms): 131 to 1,060 s each on one shared H100.", "r²SCAN relaxation of the atoms and the volume, in our DFT code (156 atoms): 35 s on 16 vCPUs (AMD EPYC).", "r²SCAN relaxations that age the cell, in our DFT code, 2 runs (155 to 157 atoms): 219 to 1,213 s each on one H200.", "r²SCAN relaxation of the atoms and the volume, in our DFT code (156 atoms): 9 s on one H200.", "permittivities by perturbation theory, in r²SCAN and then DD-PBE0, in our DFT code (156 atoms): 147 s on one H200.", "single points in r²SCAN, TASK, HSE06, HISS, DD-PBE0, DD-RSH-CAM, with the search for lower states, in our DFT code (156 atoms): 168 s on one H200.", "G₀W₀ on r²SCAN, in our DFT code (156 atoms): 35 s on one H200.", "effective masses by perturbation theory, in r²SCAN, TASK and HSE06, in our DFT code (156 atoms): 23 s on one H200.", "r²SCAN relaxations that test the cell's ageing, in our DFT code (155 atoms): 76 s on one H200."]}